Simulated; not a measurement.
{"formula": "C14H12CdN8S2", "space_group": "C2/c", "property": "band gap", "method": {"name": "HSE06, without phonons or spin–orbit coupling, but for the values that name the coupling", "program": "dft", "known_error": "In our tests on crystals other than halides to which it gave 4 to 6 eV, HSE06 missed 14 measured band gaps by 0.4 eV on average, nearly always too narrow, and 28 edges of absorption by as much, either way."}, "notes": ["HSE06's band edges were sought on its k-mesh, at points where the ground state's bands lie at or near their edges, and where its own levels pointed to a narrower gap. So a place that symmetry doesn't fix is usually taken from those bands, and is only rough.", "Coordinates of k are in the reciprocal axes of the conventional cell."], "values": {"band_gap_eV": 4.63, "gap_type": "indirect", "valence_top_at": "near k = (0.67, 0, −0.4)", "conduction_bottom_at": "zone-boundary point k = (0.5, 0.5, 0)", "least_direct_gap_eV": 4.67, "least_direct_gap_at": "Γ", "band_gap_with_spin_orbit_eV": 4.63}, "structure": {"cell": {"a": 22.763, "b": 9.364, "c": 7.83, "beta": 98.79}, "sites": [["Cd", "4c", 0.25, 0.25, 0], ["C", "8f", 0.0216, 0.1362, 0.4726], ["C", "8f", 0.0313, 0.12, 0.9606], ["C", "8f", 0.0463, 0.2829, 0.4515], ["C", "8f", 0.0527, 0.0154, 0.4329], ["C", "8f", 0.1371, 0.4389, 0.804], ["C", "8f", 0.1369, 0.2404, 0.6755], ["C", "8f", 0.2144, 0.0797, 0.3493], ["N", "8f", 0.0906, 0.4472, 0.6811], ["N", "8f", 0.0912, 0.3191, 0.6003], ["N", "8f", 0.1668, 0.3134, 0.8059], ["N", "8f", 0.2406, 0.0138, 0.9263], ["H", "8f", 0.0121, 0.3651, 0.4459], ["H", "8f", 0.0557, 0.2139, 0.9304], ["H", "8f", 0.0673, 0.2895, 0.3352], ["H", "8f", 0.0934, 0.0276, 0.3779], ["H", "8f", 0.1511, 0.4755, 0.3931], ["H", "8f", 0.1473, 0.1342, 0.6356], ["S", "8f", 0.1774, 0.2103, 0.2451]], "relaxed_in": "r²SCAN+rVV10", "starting_structure": "a measured one from the Crystallography Open Database"}, "ground_state": {"method": "r²SCAN+rVV10", "program": "dft", "energy_above_hull_meV_per_atom": 236, "band_gap_eV": 3.78, "magnetic_order": "none"}, "notes_on_the_results": {"notes": ["Spin–orbit coupling doesn't change the gap in r²SCAN on this structure, and so is taken not to change HSE06's."]}, "run_times": {"this_property": ["HSE06 single point with band energies (74 atoms, 9 k-points, bands at 8 k-points): 29 s on 32 vCPUs (Intel Xeon).", "r²SCAN single point, 2 runs (74 atoms): 10 s (15 k-points) and 20 s (60 k-points) on 16 vCPUs (Intel Xeon).", "r²SCAN single point with band energies, 2 runs (74 atoms, 15 k-points): 27 s (bands at 55 k-points) and 35 s (bands at 60 k-points) on 16 vCPUs (Intel Xeon).", "r²SCAN+SOC single point with band energies (74 atoms, 15 k-points, with a search for the band edges over many further k-points): 59 s on 16 vCPUs (Intel Xeon).", "Together these used 56 vCPU-minutes.", "Of these, the runs added for a study of the band edges with spin–orbit coupling (methods run: r²SCAN, r²SCAN+SOC) used 40 vCPU-minutes.", "A calculation may also rest on runs that weren't added for it."]}}